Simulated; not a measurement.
{"material": "amorphous Hf₀.₉Dy₀.₁O₁.₉₅ on 4H-SiC", "family": "amorphous insulators on GaN and silicon carbide", "design": {"channel": "4H-SiC", "host": "Hf", "guest": "Dy", "share": 0.1, "nitrogen": 0}, "what": "one periodic stack of amorphous Hf₀.₉Dy₀.₁O₁.₉₅ and 4H-SiC(0001), with two interfaces", "formula": "Dy4Hf31C120H24O80Si120", "method": "Quenched from the melt with the learned potential PET-MAD, and partly relaxed in r²SCAN (our DFT code) with the channel's inner planes held. The barriers use this stack's line-up, HSE06 edges for the channel, and dielectric-dependent PBE0 edges for the vibrating glass. The channel is two mirrored halves, whose backs are capped with hydrogen and face each other across a gap.", "check_against_measurements": {"summary": "Barriers for holes were compared with 18 photoemission values from three groups, mostly of simple oxides on GaN. A change of insulator within one group's values was 0.63 eV off, against 1.03 eV for predicting no change, but among the metal oxides alone it was hardly better than predicting no change. Barriers for electrons failed the same check (1.6 eV off, no better than no change), and oxynitrides, the interface's own dipole and the other properties are unchecked.", "properties": {"barrier for holes": {"bar": "missed, with an error in a change of 0.63 eV, where 0.5 was allowed and predicting no change gives 1.03", "least_change_taken_as_resolved": "0.65 eV"}}, "failed": {"barrier for electrons": "an error in a change of 1.63 eV, against a bar of 0.50 and 1.60 for predicting no change"}}, "known_limit": "Against 12 measured cases on GaN and SiC, ten of this method's conduction edges were within about 0.8 eV, as often high as low. MgO's was about 3 eV too low, and that of an oxide of Al and Ti 1.5 eV too high. So a change in the barrier for electrons between insulators was no better than predicting none. Where our DFT code holds a lanthanide's 4f shell in the core, it uses pslibrary's PAW files with an added f projector. That projector was set by agreement with VASP, so a repeat in VASP isn't wholly independent.", "caveats": ["The learned potential treated Dy as Y. DFT has Dy with its 4f shell in the core, so the edges leave out any 4f levels.", "By our own rule, a cell is partly crystallised if its cations' strongest Bragg peak is over half a perfect crystal's. Glassy ones have 0.15 to 0.4 of it, and some lie between.", "The hybrid's gaps of these glasses can miss those of real films by about 2 eV either way. Silica's is 9.9 eV against a measured 8.9 (Afanas'ev and Stesmans, 2000), and MgO's barriers on GaN are 2.3 eV for holes and 0.1 for electrons, against a measured 1.2 and 2.8 (Supardan and colleagues, 2019)."], "against_photoemission": "This very pair wasn't compared. In the check's HfO₂ on 4H-SiC, the insulator's conduction edge over the channel's valence edge is 0.23 eV above one group's measured value, and the barrier for holes is 0.57 eV above one group's measured value. This design may miss by another amount.", "quench_ps": 13.8, "partly_crystallised": false, "strongest_bragg_peak_of_the_cations": 0.27, "barriers_ev": {"electrons": 0.629, "holes": 2.253}, "r2scan_gap_at_one_k_point_ev": 2.786, "largest_force_left_ev_angstrom": 0.23, "structure_from_learned_potential": {"lattice_angstrom": [[9.228, 5.328, 0.0], [-9.228, 5.328, 0.0], [0.0, 0.0, 45.222]], "sites_fractional": [["Si", 0.9977, 0.5058, 0.6048], ["Si", 0.1682, 0.8377, 0.6044], ["Si", 0.0043, 0.0021, 0.6051], ["Si", 0.1669, 0.3402, 0.6056], ["Si", 0.333, 0.6734, 0.6049], ["Si", 0.3354, 0.1702, 0.607], ["Si", 0.502, 0.5065, 0.6057], ["Si", 0.6742, 0.8383, 0.609], ["Si", 0.5012, 0.0021, 0.6077], ["Si", 0.6668, 0.3403, 0.6079], ["Si", 0.8346, 0.672, 0.6047], ["Si", 0.8393, 0.1718, 0.6069], ["C", 0.1655, 0.6695, 0.5912], ["C", 0.3373, 0.0046, 0.5921], ["C", 0.1688, 0.1724, 0.5928], ["C", 0.3338, 0.5044, 0.5919], ["C", 0.5056, 0.8381, 0.5933], ["C", 0.5012, 0.3378, 0.5927], ["C", 0.668, 0.6722, 0.5923], ["C", 0.8365, 0.0043, 0.5929], ["C", 0.6695, 0.1716, 0.5946], ["C", 0.8315, 0.5029, 0.5916], ["C", 0.0012, 0.8367, 0.5908], ["C", 0.0006, 0.3386, 0.592], ["Si", 0.1663, 0.6669, 0.5499], ["Si", 0.3345, 0.001, 0.5505], ["Si", 0.1672, 0.1678, 0.5506], ["Si", 0.3334, 0.5004, 0.5503], ["Si", 0.5016, 0.8344, 0.5511], ["Si", 0.5004, 0.334, 0.5508], ["Si", 0.6666, 0.668, 0.5505], ["Si", 0.8332, 0.0003, 0.5508], ["Si", 0.667, 0.1675, 0.5514], ["Si", 0.8325, 0.5, 0.5502], ["Si", 0.0, 0.8338, 0.5498], ["Si", 0.9999, 0.3339, 0.5502], ["C", 0.1667, 0.5, 0.5365], ["C", 0.3333, 0.8333, 0.5365], ["C", 0.1667, 1.0, 0.5365], ["C", 0.3333, 0.3333, 0.5365], ["C", 0.5, 0.6667, 0.5365], ["C", 0.5, 0.1667, 0.5365], ["C", 0.6667, 0.5, 0.5365], ["C", 0.8333, 0.8333, 0.5365], ["C", 0.6667, 1.0, 0.5365], ["C", 0.8333, 0.3333, 0.5365], ["C", 0.0, 0.6667, 0.5365], ["C", 0.0, 0.1667, 0.5365], ["Si", 0.1667, 0.5, 0.4946], ["Si", 0.3333, 0.8333, 0.4946], ["Si", 0.1667, 1.0, 0.4946], ["Si", 0.3333, 0.3333, 0.4946], ["Si", 0.5, 0.6667, 0.4946], ["Si", 0.5, 0.1667, 0.4946], ["Si", 0.6667, 0.5, 0.4946], ["Si", 0.8333, 0.8333, 0.4946], ["Si", 0.6667, 1.0, 0.4946], ["Si", 0.8333, 0.3333, 0.4946], ["Si", 0.0, 0.6667, 0.4946], ["Si", 0.0, 0.1667, 0.4946], ["C", 0.1667, 0.6667, 0.4807], ["C", 0.3333, 0.0, 0.4807], ["C", 0.1667, 0.1667, 0.4807], ["C", 0.3333, 0.5, 0.4807], ["C", 0.5, 0.8333, 0.4807], ["C", 0.5, 0.3333, 0.4807], ["C", 0.6667, 0.6667, 0.4807], ["C", 0.8333, 0.0, 0.4807], ["C", 0.6667, 0.1667, 0.4807], ["C", 0.8333, 0.5, 0.4807], ["C", 0.0, 0.8333, 0.4807], ["C", 0.0, 0.3333, 0.4807], ["Si", 0.1667, 0.6667, 0.439], ["Si", 0.3333, 0.0, 0.439], ["Si", 0.1667, 0.1667, 0.439], ["Si", 0.3333, 0.5, 0.439], ["Si", 0.5, 0.8333, 0.439], ["Si", 0.5, 0.3333, 0.439], ["Si", 0.6667, 0.6667, 0.439], ["Si", 0.8333, 0.0, 0.439], ["Si", 0.6667, 0.1667, 0.439], ["Si", 0.8333, 0.5, 0.439], ["Si", 0.0, 0.8333, 0.439], ["Si", 0.0, 0.3333, 0.439], ["C", 1.0, 0.5, 0.4252], ["C", 0.1667, 0.8333, 0.4252], ["C", 0.0, 0.0, 0.4252], ["C", 0.1667, 0.3333, 0.4252], ["C", 0.3333, 0.6667, 0.4252], ["C", 0.3333, 0.1667, 0.4252], ["C", 0.5, 0.5, 0.4252], ["C", 0.6667, 0.8333, 0.4252], ["C", 0.5, 1.0, 0.4252], ["C", 0.6667, 0.3333, 0.4252], ["C", 0.8333, 0.6667, 0.4252], ["C", 0.8333, 0.1667, 0.4252], ["Si", 1.0, 0.5, 0.3833], ["Si", 0.1667, 0.8333, 0.3833], ["Si", 0.0, 0.0, 0.3833], ["Si", 0.1667, 0.3333, 0.3833], ["Si", 0.3333, 0.6667, 0.3833], ["Si", 0.3333, 0.1667, 0.3833], ["Si", 0.5, 0.5, 0.3833], ["Si", 0.6667, 0.8333, 0.3833], ["Si", 0.5, 1.0, 0.3833], ["Si", 0.6667, 0.3333, 0.3833], ["Si", 0.8333, 0.6667, 0.3833], ["Si", 0.8333, 0.1667, 0.3833], ["C", 0.1667, 0.6667, 0.3693], ["C", 0.3333, 0.0, 0.3693], ["C", 0.1667, 0.1667, 0.3693], ["C", 0.3333, 0.5, 0.3693], ["C", 0.5, 0.8333, 0.3693], ["C", 0.5, 0.3333, 0.3693], ["C", 0.6667, 0.6667, 0.3693], ["C", 0.8333, 0.0, 0.3693], ["C", 0.6667, 0.1667, 0.3693], ["C", 0.8333, 0.5, 0.3693], ["C", 0.0, 0.8333, 0.3693], ["C", 0.0, 0.3333, 0.3693], ["H", 0.1667, 0.6667, 0.3457], ["H", 0.3333, 0.0, 0.3457], ["H", 0.1667, 0.1667, 0.3457], ["H", 0.3333, 0.5, 0.3457], ["H", 0.5, 0.8333, 0.3457], ["H", 0.5, 0.3333, 0.3457], ["H", 0.6667, 0.6667, 0.3457], ["H", 0.8333, 0.0, 0.3457], ["H", 0.6667, 0.1667, 0.3457], ["H", 0.8333, 0.5, 0.3457], ["H", 0.0, 0.8333, 0.3457], ["H", 0.0, 0.3333, 0.3457], ["Si", 0.0025, 0.5045, 0.001], ["Si", 0.1652, 0.8341, 0.0002], ["Si", 0.9927, 0.9946, 0.0009], ["Si", 0.1626, 0.3332, 0.999], ["Si", 0.3322, 0.6672, 0.9984], ["Si", 0.328, 0.1676, 0.9983], ["Si", 0.5016, 0.5031, 0.9979], ["Si", 0.664, 0.8348, 0.0007], ["Si", 0.4978, 0.0011, 0.9983], ["Si", 0.6686, 0.3329, 0.999], ["Si", 0.8328, 0.6631, 0.0026], ["Si", 0.8292, 0.1648, 0.9991], ["C", 0.169, 0.67, 0.0141], ["C", 0.3317, 0.0022, 0.0127], ["C", 0.1617, 0.1648, 0.0132], ["C", 0.3329, 0.5007, 0.0126], ["C", 0.4969, 0.834, 0.013], ["C", 0.4991, 0.3334, 0.0116], ["C", 0.6662, 0.6673, 0.0139], ["C", 0.8309, 0.0001, 0.0143], ["C", 0.6636, 0.1659, 0.0135], ["C", 0.8321, 0.4974, 0.0147], ["C", 0.999, 0.8317, 0.0146], ["C", 0.9973, 0.3336, 0.0131], ["Si", 0.1676, 0.6675, 0.0557], ["Si", 0.3334, 0.0008, 0.0551], ["Si", 0.166, 0.1665, 0.0553], ["Si", 0.3334, 0.5004, 0.0549], ["Si", 0.4991, 0.8335, 0.0552], ["Si", 0.4997, 0.3331, 0.0547], ["Si", 0.666, 0.6665, 0.0557], ["Si", 0.833, 0.0004, 0.0558], ["Si", 0.6659, 0.1665, 0.0553], ["Si", 0.8328, 0.4988, 0.0561], ["Si", 0.0002, 0.8332, 0.0562], ["Si", 0.9995, 0.3332, 0.0552], ["C", 0.1667, 0.5, 0.0695], ["C", 0.3333, 0.8333, 0.0695], ["C", 0.1667, 1.0, 0.0695], ["C", 0.3333, 0.3333, 0.0695], ["C", 0.5, 0.6667, 0.0695], ["C", 0.5, 0.1667, 0.0695], ["C", 0.6667, 0.5, 0.0695], ["C", 0.8333, 0.8333, 0.0695], ["C", 0.6667, 1.0, 0.0695], ["C", 0.8333, 0.3333, 0.0695], ["C", 0.0, 0.6667, 0.0695], ["C", 0.0, 0.1667, 0.0695], ["Si", 0.1667, 0.5, 0.1114], ["Si", 0.3333, 0.8333, 0.1114], ["Si", 0.1667, 1.0, 0.1114], ["Si", 0.3333, 0.3333, 0.1114], ["Si", 0.5, 0.6667, 0.1114], ["Si", 0.5, 0.1667, 0.1114], ["Si", 0.6667, 0.5, 0.1114], ["Si", 0.8333, 0.8333, 0.1114], ["Si", 0.6667, 1.0, 0.1114], ["Si", 0.8333, 0.3333, 0.1114], ["Si", 0.0, 0.6667, 0.1114], ["Si", 0.0, 0.1667, 0.1114], ["C", 0.1667, 0.6667, 0.1253], ["C", 0.3333, 0.0, 0.1253], ["C", 0.1667, 0.1667, 0.1253], ["C", 0.3333, 0.5, 0.1253], ["C", 0.5, 0.8333, 0.1253], ["C", 0.5, 0.3333, 0.1253], ["C", 0.6667, 0.6667, 0.1253], ["C", 0.8333, 0.0, 0.1253], ["C", 0.6667, 0.1667, 0.1253], ["C", 0.8333, 0.5, 0.1253], ["C", 0.0, 0.8333, 0.1253], ["C", 0.0, 0.3333, 0.1253], ["Si", 0.1667, 0.6667, 0.167], ["Si", 0.3333, 0.0, 0.167], ["Si", 0.1667, 0.1667, 0.167], ["Si", 0.3333, 0.5, 0.167], ["Si", 0.5, 0.8333, 0.167], ["Si", 0.5, 0.3333, 0.167], ["Si", 0.6667, 0.6667, 0.167], ["Si", 0.8333, 0.0, 0.167], ["Si", 0.6667, 0.1667, 0.167], ["Si", 0.8333, 0.5, 0.167], ["Si", 0.0, 0.8333, 0.167], ["Si", 0.0, 0.3333, 0.167], ["C", 1.0, 0.5, 0.1808], ["C", 0.1667, 0.8333, 0.1808], ["C", 0.0, 0.0, 0.1808], ["C", 0.1667, 0.3333, 0.1808], ["C", 0.3333, 0.6667, 0.1808], ["C", 0.3333, 0.1667, 0.1808], ["C", 0.5, 0.5, 0.1808], ["C", 0.6667, 0.8333, 0.1808], ["C", 0.5, 1.0, 0.1808], ["C", 0.6667, 0.3333, 0.1808], ["C", 0.8333, 0.6667, 0.1808], ["C", 0.8333, 0.1667, 0.1808], ["Si", 1.0, 0.5, 0.2227], ["Si", 0.1667, 0.8333, 0.2227], ["Si", 0.0, 0.0, 0.2227], ["Si", 0.1667, 0.3333, 0.2227], ["Si", 0.3333, 0.6667, 0.2227], ["Si", 0.3333, 0.1667, 0.2227], ["Si", 0.5, 0.5, 0.2227], ["Si", 0.6667, 0.8333, 0.2227], ["Si", 0.5, 1.0, 0.2227], ["Si", 0.6667, 0.3333, 0.2227], ["Si", 0.8333, 0.6667, 0.2227], ["Si", 0.8333, 0.1667, 0.2227], ["C", 0.1667, 0.6667, 0.2367], ["C", 0.3333, 0.0, 0.2367], ["C", 0.1667, 0.1667, 0.2367], ["C", 0.3333, 0.5, 0.2367], ["C", 0.5, 0.8333, 0.2367], ["C", 0.5, 0.3333, 0.2367], ["C", 0.6667, 0.6667, 0.2367], ["C", 0.8333, 0.0, 0.2367], ["C", 0.6667, 0.1667, 0.2367], ["C", 0.8333, 0.5, 0.2367], ["C", 0.0, 0.8333, 0.2367], ["C", 0.0, 0.3333, 0.2367], ["H", 0.1667, 0.6667, 0.2603], ["H", 0.3333, 0.0, 0.2603], ["H", 0.1667, 0.1667, 0.2603], ["H", 0.3333, 0.5, 0.2603], ["H", 0.5, 0.8333, 0.2603], ["H", 0.5, 0.3333, 0.2603], ["H", 0.6667, 0.6667, 0.2603], ["H", 0.8333, 0.0, 0.2603], ["H", 0.6667, 0.1667, 0.2603], ["H", 0.8333, 0.5, 0.2603], ["H", 0.0, 0.8333, 0.2603], ["H", 0.0, 0.3333, 0.2603], ["O", 0.978, 0.4994, 0.6416], ["O", 0.8181, 0.4001, 0.8043], ["Hf", 0.2135, 0.2455, 0.7233], ["O", 0.0136, 0.7678, 0.8591], ["Hf", 0.6627, 0.14, 0.9341], ["O", 0.9357, 0.2295, 0.8015], ["O", 0.3586, 0.7931, 0.8912], ["Hf", 0.509, 0.5224, 0.8266], ["O", 0.6665, 0.3562, 0.6444], ["O", 0.3855, 0.2188, 0.7301], ["Hf", 0.2125, 0.2567, 0.8642], ["O", 0.3549, 0.3812, 0.692], ["O", 0.471, 0.6833, 0.8454], ["O", 0.1618, 0.3612, 0.6427], ["Hf", 0.9934, 0.799, 0.7681], ["O", 0.2682, 0.4234, 0.8252], ["O", 0.5542, 0.1126, 0.7062], ["O", 0.4708, 0.7123, 0.688], ["O", 0.0617, 0.5887, 0.9097], ["Dy", 0.5504, 0.5025, 0.7534], ["Hf", 0.6927, 0.8591, 0.7737], ["O", 0.7967, 0.3884, 0.8654], ["O", 0.5525, 0.2071, 0.9062], ["O", 0.9424, 0.8956, 0.9107], ["Hf", 0.9014, 0.4896, 0.7646], ["O", 0.4456, 0.3733, 0.8621], ["Hf", 0.8304, 0.7548, 0.8768], ["O", 0.7911, 0.6075, 0.9102], ["O", 0.296, 0.9581, 0.6932], ["Hf", 0.3416, 0.527, 0.6661], ["O", 0.1641, 0.8413, 0.9631], ["O", 0.3243, 0.6747, 0.6406], ["O", 0.643, 0.7352, 0.7351], ["O", 0.1204, 0.1172, 0.8283], ["Hf", 0.6656, 0.7222, 0.6914], ["O", 0.4727, 0.3677, 0.7962], ["Hf", 0.9095, 0.0656, 0.8284], ["O", 0.7214, 0.5913, 0.8433], ["O", 0.0371, 0.4119, 0.7528], ["Hf", 0.5711, 0.8365, 0.8802], ["O", 0.4965, 0.517, 0.642], ["O", 0.0776, 0.5371, 0.8481], ["O", 0.9748, 0.9637, 0.9643], ["Hf", 0.5704, 0.2732, 0.8667], ["O", 0.3049, 0.1658, 0.9615], ["Dy", 0.4774, 0.2689, 0.6787], ["O", 0.7786, 0.8941, 0.8568], ["O", 0.5699, 0.6542, 0.7904], ["Hf", 0.8315, 0.5404, 0.6719], ["O", 0.8112, 0.1509, 0.9637], ["Hf", 0.2322, 0.7396, 0.932], ["O", 0.2425, 0.6004, 0.7862], ["Hf", 0.6942, 0.1699, 0.7932], ["O", 0.2082, 0.1751, 0.9051], ["O", 0.8356, 0.6727, 0.6406], ["O", 0.3778, 0.8252, 0.73], ["Hf", 0.0994, 0.8963, 0.6748], ["O", 0.6415, 0.7303, 0.9035], ["O", 0.1113, 0.0826, 0.6947], ["Dy", 0.3508, 0.1252, 0.8058], ["O", 0.8023, 0.6063, 0.7551], ["O", 0.5089, 0.5111, 0.9618], ["Hf", 0.7588, 0.1738, 0.7197], ["O", 0.3254, 0.0915, 0.8566], ["O", 0.9913, 0.6777, 0.7996], ["O", 0.8567, 0.323, 0.9171], ["O", 0.1648, 0.8395, 0.6396], ["O", 0.6582, 0.5283, 0.6949], ["Hf", 0.8592, 0.4974, 0.9362], ["Hf", 0.0046, 0.372, 0.6715], ["O", 0.3087, 0.4615, 0.7469], ["O", 0.7213, 0.0447, 0.7546], ["O", 0.0116, 0.9959, 0.6414], ["O", 0.3039, 0.8361, 0.8307], ["O", 0.2188, 0.9088, 0.9111], ["O", 0.694, 0.9827, 0.6932], ["O", 0.7376, 0.2953, 0.7525], ["Hf", 0.2764, 0.6389, 0.8285], ["O", 0.0129, 0.5327, 0.9653], ["Dy", 0.3246, 0.3836, 0.9333], ["O", 0.4892, 0.0817, 0.7747], ["Hf", 0.7804, 0.7756, 0.9405], ["O", 0.9886, 0.2142, 0.8623], ["O", 0.3381, 0.1706, 0.6426], ["Hf", 0.2354, 0.885, 0.8673], ["O", 0.6947, 0.9861, 0.8096], ["O", 0.7021, 0.8501, 0.6453], ["O", 0.8691, 0.1805, 0.6437], ["O", 0.0787, 0.6749, 0.7462], ["Hf", 0.2288, 0.6119, 0.7391], ["Hf", 0.0058, 0.3941, 0.8848], ["O", 0.9586, 0.2068, 0.7011], ["O", 0.6621, 0.0182, 0.9009], ["Hf", 0.3665, 0.0134, 0.7382], ["Hf", 0.141, 0.3542, 0.7844], ["O", 0.692, 0.3391, 0.962], ["O", 0.2067, 0.4167, 0.8915], ["O", 0.2001, 0.9648, 0.7664], ["O", 0.1763, 0.5136, 0.6956], ["O", 0.324, 0.6724, 0.9616], ["O", 0.001, 0.6971, 0.6904], ["O", 0.1622, 0.3333, 0.9631], ["O", 0.4985, 0.0067, 0.9619], ["O", 0.8344, 0.6537, 0.9657], ["Hf", 0.8931, 0.031, 0.6727], ["Hf", 0.1435, 0.0132, 0.935], ["O", 0.8865, 0.8999, 0.786], ["O", 0.874, 0.8545, 0.6923], ["O", 0.5716, 0.1778, 0.828], ["O", 0.5009, 0.9948, 0.644], ["Hf", 0.4734, 0.91, 0.6838], ["Hf", 0.8958, 0.553, 0.8363], ["O", 0.1386, 0.193, 0.7644], ["O", 0.668, 0.8341, 0.9646], ["O", 0.8401, 0.3707, 0.6939]]}, "structure_after_r2scan": {"lattice_angstrom": [[9.228, 5.328, 0.0], [-9.228, 5.328, 0.0], [0.0, 0.0, 45.222]], "sites_fractional": [["Si", 0.9955, 0.5004, 0.6058], ["Si", 0.1656, 0.8337, 0.6053], ["Si", 0.0039, 0.9995, 0.6057], ["Si", 0.1638, 0.3359, 0.6053], ["Si", 0.3336, 0.6713, 0.6066], ["Si", 0.3341, 0.1655, 0.6073], ["Si", 0.4993, 0.5, 0.6056], ["Si", 0.6664, 0.8319, 0.606], ["Si", 0.4991, 0.9988, 0.6069], ["Si", 0.6641, 0.3353, 0.6071], ["Si", 0.833, 0.6679, 0.6054], ["Si", 0.8348, 0.1686, 0.6052], ["C", 0.165, 0.6656, 0.5926], ["C", 0.334, 0.0001, 0.5922], ["C", 0.1677, 0.1692, 0.5931], ["C", 0.3322, 0.5022, 0.5925], ["C", 0.5008, 0.8342, 0.5924], ["C", 0.4988, 0.3332, 0.5924], ["C", 0.6658, 0.6665, 0.5921], ["C", 0.8348, 0.0005, 0.5926], ["C", 0.6663, 0.1679, 0.5935], ["C", 0.8309, 0.5, 0.592], ["C", 0.9993, 0.8336, 0.5913], ["C", 0.9985, 0.3353, 0.5916], ["Si", 0.1663, 0.6661, 0.5506], ["Si", 0.3337, 0.0002, 0.5506], ["Si", 0.1671, 0.1671, 0.5507], ["Si", 0.3331, 0.5005, 0.5505], ["Si", 0.4999, 0.8333, 0.5506], ["Si", 0.4998, 0.333, 0.5506], ["Si", 0.6664, 0.6665, 0.5503], ["Si", 0.8336, 0.9998, 0.5505], ["Si", 0.6662, 0.1669, 0.5509], ["Si", 0.8327, 0.4998, 0.5504], ["Si", 0.9997, 0.8333, 0.5501], ["Si", 0.9997, 0.3338, 0.55], ["C", 0.1667, 0.5, 0.5365], ["C", 0.3333, 0.8333, 0.5365], ["C", 0.1667, 1.0, 0.5365], ["C", 0.3333, 0.3333, 0.5365], ["C", 0.5, 0.6667, 0.5365], ["C", 0.5, 0.1667, 0.5365], ["C", 0.6667, 0.5, 0.5365], ["C", 0.8333, 0.8333, 0.5365], ["C", 0.6667, 1.0, 0.5365], ["C", 0.8333, 0.3333, 0.5365], ["C", 0.0, 0.6667, 0.5365], ["C", 0.0, 0.1667, 0.5365], ["Si", 0.1667, 0.5, 0.4946], ["Si", 0.3333, 0.8333, 0.4946], ["Si", 0.1667, 1.0, 0.4946], ["Si", 0.3333, 0.3333, 0.4946], ["Si", 0.5, 0.6667, 0.4946], ["Si", 0.5, 0.1667, 0.4946], ["Si", 0.6667, 0.5, 0.4946], ["Si", 0.8333, 0.8333, 0.4946], ["Si", 0.6667, 1.0, 0.4946], ["Si", 0.8333, 0.3333, 0.4946], ["Si", 0.0, 0.6667, 0.4946], ["Si", 0.0, 0.1667, 0.4946], ["C", 0.1667, 0.6667, 0.4807], ["C", 0.3333, 0.0, 0.4807], ["C", 0.1667, 0.1667, 0.4807], ["C", 0.3333, 0.5, 0.4807], ["C", 0.5, 0.8333, 0.4807], ["C", 0.5, 0.3333, 0.4807], ["C", 0.6667, 0.6667, 0.4807], ["C", 0.8333, 0.0, 0.4807], ["C", 0.6667, 0.1667, 0.4807], ["C", 0.8333, 0.5, 0.4807], ["C", 0.0, 0.8333, 0.4807], ["C", 0.0, 0.3333, 0.4807], ["Si", 0.1667, 0.6667, 0.439], ["Si", 0.3333, 0.0, 0.439], ["Si", 0.1667, 0.1667, 0.439], ["Si", 0.3333, 0.5, 0.439], ["Si", 0.5, 0.8333, 0.439], ["Si", 0.5, 0.3333, 0.439], ["Si", 0.6667, 0.6667, 0.439], ["Si", 0.8333, 0.0, 0.439], ["Si", 0.6667, 0.1667, 0.439], ["Si", 0.8333, 0.5, 0.439], ["Si", 0.0, 0.8333, 0.439], ["Si", 0.0, 0.3333, 0.439], ["C", 1.0, 0.5, 0.4252], ["C", 0.1667, 0.8333, 0.4252], ["C", 0.0, 0.0, 0.4252], ["C", 0.1667, 0.3333, 0.4252], ["C", 0.3333, 0.6667, 0.4252], ["C", 0.3333, 0.1667, 0.4252], ["C", 0.5, 0.5, 0.4252], ["C", 0.6667, 0.8333, 0.4252], ["C", 0.5, 1.0, 0.4252], ["C", 0.6667, 0.3333, 0.4252], ["C", 0.8333, 0.6667, 0.4252], ["C", 0.8333, 0.1667, 0.4252], ["Si", 1.0, 0.5, 0.3833], ["Si", 0.1667, 0.8333, 0.3833], ["Si", 0.0, 0.0, 0.3833], ["Si", 0.1667, 0.3333, 0.3833], ["Si", 0.3333, 0.6667, 0.3833], ["Si", 0.3333, 0.1667, 0.3833], ["Si", 0.5, 0.5, 0.3833], ["Si", 0.6667, 0.8333, 0.3833], ["Si", 0.5, 1.0, 0.3833], ["Si", 0.6667, 0.3333, 0.3833], ["Si", 0.8333, 0.6667, 0.3833], ["Si", 0.8333, 0.1667, 0.3833], ["C", 0.1667, 0.6667, 0.3693], ["C", 0.3333, 0.0, 0.3693], ["C", 0.1667, 0.1667, 0.3693], ["C", 0.3333, 0.5, 0.3693], ["C", 0.5, 0.8333, 0.3693], ["C", 0.5, 0.3333, 0.3693], ["C", 0.6667, 0.6667, 0.3693], ["C", 0.8333, 0.0, 0.3693], ["C", 0.6667, 0.1667, 0.3693], ["C", 0.8333, 0.5, 0.3693], ["C", 0.0, 0.8333, 0.3693], ["C", 0.0, 0.3333, 0.3693], ["H", 0.1667, 0.6667, 0.3457], ["H", 0.3333, 0.0, 0.3457], ["H", 0.1667, 0.1667, 0.3457], ["H", 0.3333, 0.5, 0.3457], ["H", 0.5, 0.8333, 0.3457], ["H", 0.5, 0.3333, 0.3457], ["H", 0.6667, 0.6667, 0.3457], ["H", 0.8333, 0.0, 0.3457], ["H", 0.6667, 0.1667, 0.3457], ["H", 0.8333, 0.5, 0.3457], ["H", 0.0, 0.8333, 0.3457], ["H", 0.0, 0.3333, 0.3457], ["Si", 0.0048, 0.5043, 0.0007], ["Si", 0.1652, 0.8326, 0.001], ["Si", 0.9969, 0.9985, 0.0017], ["Si", 0.1654, 0.333, 0.9991], ["Si", 0.3346, 0.6678, 0.9989], ["Si", 0.326, 0.1633, 0.9978], ["Si", 0.5028, 0.5019, 0.9984], ["Si", 0.6681, 0.8351, 0.0008], ["Si", 0.4986, 0.9996, 0.9993], ["Si", 0.6689, 0.3293, 0.9994], ["Si", 0.8349, 0.662, 0.0019], ["Si", 0.8296, 0.1622, 0.9997], ["C", 0.1699, 0.6687, 0.0143], ["C", 0.3319, 0.0007, 0.013], ["C", 0.1652, 0.1668, 0.014], ["C", 0.3353, 0.5009, 0.0126], ["C", 0.4998, 0.8333, 0.0133], ["C", 0.499, 0.3314, 0.011], ["C", 0.6677, 0.6657, 0.0137], ["C", 0.8325, 0.9995, 0.0149], ["C", 0.6645, 0.1644, 0.0143], ["C", 0.8339, 0.4963, 0.0145], ["C", 0.9991, 0.8311, 0.0146], ["C", 0.999, 0.3332, 0.0128], ["Si", 0.1676, 0.6671, 0.0558], ["Si", 0.3332, 0.0006, 0.0552], ["Si", 0.1668, 0.167, 0.0555], ["Si", 0.334, 0.5003, 0.055], ["Si", 0.4998, 0.8333, 0.0553], ["Si", 0.4993, 0.3325, 0.0546], ["Si", 0.6664, 0.6662, 0.0556], ["Si", 0.833, 0.0001, 0.056], ["Si", 0.6661, 0.1661, 0.0556], ["Si", 0.8333, 0.4987, 0.0559], ["Si", 0.9998, 0.8328, 0.0561], ["Si", 0.9996, 0.3331, 0.0551], ["C", 0.1667, 0.5, 0.0695], ["C", 0.3333, 0.8333, 0.0695], ["C", 0.1667, 1.0, 0.0695], ["C", 0.3333, 0.3333, 0.0695], ["C", 0.5, 0.6667, 0.0695], ["C", 0.5, 0.1667, 0.0695], ["C", 0.6667, 0.5, 0.0695], ["C", 0.8333, 0.8333, 0.0695], ["C", 0.6667, 1.0, 0.0695], ["C", 0.8333, 0.3333, 0.0695], ["C", 0.0, 0.6667, 0.0695], ["C", 0.0, 0.1667, 0.0695], ["Si", 0.1667, 0.5, 0.1114], ["Si", 0.3333, 0.8333, 0.1114], ["Si", 0.1667, 1.0, 0.1114], ["Si", 0.3333, 0.3333, 0.1114], ["Si", 0.5, 0.6667, 0.1114], ["Si", 0.5, 0.1667, 0.1114], ["Si", 0.6667, 0.5, 0.1114], ["Si", 0.8333, 0.8333, 0.1114], ["Si", 0.6667, 1.0, 0.1114], ["Si", 0.8333, 0.3333, 0.1114], ["Si", 0.0, 0.6667, 0.1114], ["Si", 0.0, 0.1667, 0.1114], ["C", 0.1667, 0.6667, 0.1253], ["C", 0.3333, 0.0, 0.1253], ["C", 0.1667, 0.1667, 0.1253], ["C", 0.3333, 0.5, 0.1253], ["C", 0.5, 0.8333, 0.1253], ["C", 0.5, 0.3333, 0.1253], ["C", 0.6667, 0.6667, 0.1253], ["C", 0.8333, 0.0, 0.1253], ["C", 0.6667, 0.1667, 0.1253], ["C", 0.8333, 0.5, 0.1253], ["C", 0.0, 0.8333, 0.1253], ["C", 0.0, 0.3333, 0.1253], ["Si", 0.1667, 0.6667, 0.167], ["Si", 0.3333, 0.0, 0.167], ["Si", 0.1667, 0.1667, 0.167], ["Si", 0.3333, 0.5, 0.167], ["Si", 0.5, 0.8333, 0.167], ["Si", 0.5, 0.3333, 0.167], ["Si", 0.6667, 0.6667, 0.167], ["Si", 0.8333, 0.0, 0.167], ["Si", 0.6667, 0.1667, 0.167], ["Si", 0.8333, 0.5, 0.167], ["Si", 0.0, 0.8333, 0.167], ["Si", 0.0, 0.3333, 0.167], ["C", 1.0, 0.5, 0.1808], ["C", 0.1667, 0.8333, 0.1808], ["C", 0.0, 0.0, 0.1808], ["C", 0.1667, 0.3333, 0.1808], ["C", 0.3333, 0.6667, 0.1808], ["C", 0.3333, 0.1667, 0.1808], ["C", 0.5, 0.5, 0.1808], ["C", 0.6667, 0.8333, 0.1808], ["C", 0.5, 1.0, 0.1808], ["C", 0.6667, 0.3333, 0.1808], ["C", 0.8333, 0.6667, 0.1808], ["C", 0.8333, 0.1667, 0.1808], ["Si", 1.0, 0.5, 0.2227], ["Si", 0.1667, 0.8333, 0.2227], ["Si", 0.0, 0.0, 0.2227], ["Si", 0.1667, 0.3333, 0.2227], ["Si", 0.3333, 0.6667, 0.2227], ["Si", 0.3333, 0.1667, 0.2227], ["Si", 0.5, 0.5, 0.2227], ["Si", 0.6667, 0.8333, 0.2227], ["Si", 0.5, 1.0, 0.2227], ["Si", 0.6667, 0.3333, 0.2227], ["Si", 0.8333, 0.6667, 0.2227], ["Si", 0.8333, 0.1667, 0.2227], ["C", 0.1667, 0.6667, 0.2367], ["C", 0.3333, 0.0, 0.2367], ["C", 0.1667, 0.1667, 0.2367], ["C", 0.3333, 0.5, 0.2367], ["C", 0.5, 0.8333, 0.2367], ["C", 0.5, 0.3333, 0.2367], ["C", 0.6667, 0.6667, 0.2367], ["C", 0.8333, 0.0, 0.2367], ["C", 0.6667, 0.1667, 0.2367], ["C", 0.8333, 0.5, 0.2367], ["C", 0.0, 0.8333, 0.2367], ["C", 0.0, 0.3333, 0.2367], ["H", 0.1667, 0.6667, 0.2603], ["H", 0.3333, 0.0, 0.2603], ["H", 0.1667, 0.1667, 0.2603], ["H", 0.3333, 0.5, 0.2603], ["H", 0.5, 0.8333, 0.2603], ["H", 0.5, 0.3333, 0.2603], ["H", 0.6667, 0.6667, 0.2603], ["H", 0.8333, 0.0, 0.2603], ["H", 0.6667, 0.1667, 0.2603], ["H", 0.8333, 0.5, 0.2603], ["H", 0.0, 0.8333, 0.2603], ["H", 0.0, 0.3333, 0.2603], ["O", 0.9741, 0.486, 0.6427], ["O", 0.8161, 0.3661, 0.8038], ["Hf", 0.2346, 0.2193, 0.7278], ["O", 0.9985, 0.7325, 0.8606], ["Hf", 0.6584, 0.1136, 0.9343], ["O", 0.9353, 0.1944, 0.8023], ["O", 0.3435, 0.7639, 0.8901], ["Hf", 0.5001, 0.4892, 0.8283], ["O", 0.6621, 0.3455, 0.6436], ["O", 0.4195, 0.225, 0.7338], ["Hf", 0.2011, 0.2314, 0.8653], ["O", 0.3303, 0.3357, 0.6903], ["O", 0.4597, 0.6535, 0.8449], ["O", 0.1542, 0.3537, 0.6421], ["Hf", 0.9935, 0.7662, 0.7677], ["O", 0.2576, 0.3895, 0.8271], ["O", 0.536, 0.0809, 0.7046], ["O", 0.4604, 0.6714, 0.6915], ["O", 0.0447, 0.5613, 0.9089], ["Dy", 0.5535, 0.4651, 0.7563], ["Hf", 0.6918, 0.8292, 0.7764], ["O", 0.791, 0.353, 0.8649], ["O", 0.5533, 0.186, 0.9065], ["O", 0.9052, 0.8391, 0.9159], ["Hf", 0.9007, 0.4559, 0.764], ["O", 0.4329, 0.3403, 0.8644], ["Hf", 0.8197, 0.7188, 0.8788], ["O", 0.7541, 0.5548, 0.9098], ["O", 0.2792, 0.8849, 0.6926], ["Hf", 0.3355, 0.4954, 0.6671], ["O", 0.1591, 0.8325, 0.964], ["O", 0.3407, 0.6791, 0.6434], ["O", 0.6466, 0.7058, 0.7386], ["O", 0.1074, 0.0728, 0.8335], ["Hf", 0.6633, 0.706, 0.6966], ["O", 0.4707, 0.3336, 0.7992], ["Hf", 0.9035, 0.0338, 0.8308], ["O", 0.709, 0.5518, 0.8448], ["O", 0.0391, 0.3786, 0.7533], ["Hf", 0.5568, 0.8051, 0.8793], ["O", 0.4911, 0.5, 0.6418], ["O", 0.0691, 0.5084, 0.8485], ["O", 0.9927, 0.9877, 0.9661], ["Hf", 0.5587, 0.2392, 0.8665], ["O", 0.2995, 0.1549, 0.961], ["Dy", 0.4824, 0.2522, 0.6785], ["O", 0.7686, 0.8593, 0.859], ["O", 0.5719, 0.6223, 0.7927], ["Hf", 0.8231, 0.5207, 0.6716], ["O", 0.809, 0.1421, 0.9646], ["Hf", 0.2062, 0.709, 0.9341], ["O", 0.2388, 0.5666, 0.7869], ["Hf", 0.6891, 0.1365, 0.7924], ["O", 0.1897, 0.1412, 0.9055], ["O", 0.8346, 0.6651, 0.6416], ["O", 0.3772, 0.7952, 0.7347], ["Hf", 0.0831, 0.8727, 0.6767], ["O", 0.5987, 0.6766, 0.9022], ["O", 0.1555, 0.0294, 0.7084], ["Dy", 0.3498, 0.0841, 0.8056], ["O", 0.8007, 0.5716, 0.755], ["O", 0.5169, 0.5143, 0.961], ["Hf", 0.7369, 0.1325, 0.7188], ["O", 0.3354, 0.0578, 0.8578], ["O", 0.9864, 0.6446, 0.7997], ["O", 0.848, 0.2981, 0.9179], ["O", 0.1577, 0.8303, 0.6405], ["O", 0.6483, 0.5076, 0.6946], ["Hf", 0.8488, 0.4731, 0.9358], ["Hf", 0.9932, 0.3481, 0.6725], ["O", 0.317, 0.4366, 0.7474], ["O", 0.7188, 0.0107, 0.7543], ["O", 0.0074, 0.9938, 0.6426], ["O", 0.2893, 0.8064, 0.8295], ["O", 0.1933, 0.8705, 0.9113], ["O", 0.6636, 0.9371, 0.693], ["O", 0.7373, 0.2621, 0.7519], ["Hf", 0.2666, 0.6119, 0.8287], ["O", 0.019, 0.5347, 0.9643], ["Dy", 0.3181, 0.3501, 0.933], ["O", 0.487, 0.0504, 0.7732], ["Hf", 0.7068, 0.6985, 0.9408], ["O", 0.9746, 0.1844, 0.8634], ["O", 0.338, 0.1608, 0.6429], ["Hf", 0.2263, 0.851, 0.8681], ["O", 0.6899, 0.955, 0.811], ["O", 0.6769, 0.837, 0.6424], ["O", 0.8549, 0.1732, 0.6419], ["O", 0.0776, 0.6409, 0.7464], ["Hf", 0.2322, 0.5823, 0.7394], ["Hf", 0.9926, 0.3661, 0.8849], ["O", 0.9301, 0.1645, 0.6972], ["O", 0.6479, 0.9791, 0.903], ["Hf", 0.3561, 0.9744, 0.736], ["Hf", 0.138, 0.3246, 0.7859], ["O", 0.6898, 0.3279, 0.9629], ["O", 0.194, 0.387, 0.893], ["O", 0.2007, 0.9299, 0.7675], ["O", 0.1681, 0.4867, 0.6961], ["O", 0.3265, 0.6731, 0.9624], ["O", 0.9778, 0.678, 0.6935], ["O", 0.172, 0.3378, 0.9633], ["O", 0.4979, 0.002, 0.9632], ["O", 0.8305, 0.6414, 0.9651], ["Hf", 0.844, 0.9979, 0.6657], ["Hf", 0.1189, 0.9806, 0.9357], ["O", 0.8851, 0.8657, 0.7866], ["O", 0.8709, 0.8569, 0.6908], ["O", 0.5705, 0.144, 0.8275], ["O", 0.5001, 0.9898, 0.6431], ["Hf", 0.446, 0.8609, 0.6779], ["Hf", 0.8851, 0.5194, 0.8359], ["O", 0.1595, 0.1701, 0.7694], ["O", 0.6717, 0.8281, 0.9646], ["O", 0.8273, 0.3472, 0.6939]]}, "definitions": "The barrier for holes is the channel's valence edge less the insulator's, and that for electrons is the insulator's conduction edge less the channel's. By our own rule, the glass's valence edge passes over one filled level for every 20 anions, which in oxides usually puts it 0.2 to 0.7 eV under the highest, and with nitrogen can put it further. Its conduction edge passes over up to as many empty levels that are spread over fewer than ten atoms.", "run_times": ["r²SCAN and HSE06 on the channel's crystal in our DFT code (8 atoms): 8 s on 16 vCPUs (Intel Xeon).", "melt, quench and vibrations of the glass with PET-MAD, 6 runs (103 atoms): 875 to 1,876 s each on 4 vCPUs (AMD EPYC, Intel Xeon).", "r²SCAN relaxation of the glass in our DFT code, 6 runs (103 atoms): 170 to 494 s each on 16 vCPUs (AMD EPYC, Intel Xeon).", "levels of the glass in our DFT code, once with HSE06 and twice with dielectric-dependent PBE0, 6 runs (103 atoms): 437 to 1,045 s each on 16 vCPUs (AMD EPYC, Intel Xeon).", "melt and quench of the insulator on the channel with PET-MAD, 10 runs (283 atoms): 906 to 2,776 s each on 16 vCPUs (AMD EPYC, Intel Xeon).", "r²SCAN relaxation of the stack in our DFT code, 10 runs (379 atoms): 238 to 1,894 s each on 16 vCPUs (AMD EPYC, Intel Xeon)."]}